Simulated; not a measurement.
{"formula": "K3PO4", "space_group": "Pnma", "property": "infrared spectrum", "method": {"name": "r²SCAN, from the harmonic vibrations at Γ and the Born charges", "program": "dft", "known_error": "In our tests of r²SCAN on 200 measured infrared and Raman lines of 41 crystals, half of the frequencies were within 1.6% and nine in ten within 7%, soft ones worst, but no intensity was compared with a measurement."}, "notes": ["By symmetry, the optical modes are 14Ag + 10B1g + 14B2g + 10B3g, seen in Raman spectra alone; 13B1u + 9B2u + 13B3u, seen in infrared spectra alone; and 10Au, seen in neither.", "Only a few kinds of bond are examined in naming a mode's motion, so it may also stretch others.", "The lines are at their harmonic, transverse frequencies. Stability away from Γ wasn't calculated. Intensities are areas, averaged over directions and for a mole of the formula as it's written. A relative one has the largest as 100, and is null where symmetry forbids the line. Brackets give the direction of the field that is absorbed. Only the main shares of the kinetic energy are given.", "The remaining notes are on the crystal's structure and ground state.", "The gap in r²SCAN is typically 20 to 30% too narrow, by our tests."], "caution": "Some of these results are doubtful; see the notes after them.", "values": {"infrared_active_lines": 35, "strongest_line_cm-1": 1009, "its_intensity_km_per_mol": 755, "total_intensity_km_per_mol": 3265, "highest_polar_longitudinal_frequency_cm-1": 1071, "lines": [{"frequency_cm-1": 62, "symmetry": "B3g", "relative_intensity": null, "raman_active": true, "kinetic_energy": "K 66%, O 34%"}, {"frequency_cm-1": 70, "symmetry": "B1g", "relative_intensity": null, "raman_active": true, "kinetic_energy": "O 55%, K 42%"}, {"frequency_cm-1": 76, "symmetry": "Au", "relative_intensity": null, "raman_active": false, "kinetic_energy": "K 50%, O 49%"}, {"frequency_cm-1": 76, "symmetry": "B3u (∥ a)", "relative_intensity": 0, "raman_active": false, "kinetic_energy": "K 56%, O 29%"}, {"frequency_cm-1": 79, "symmetry": "Au", "relative_intensity": null, "raman_active": false, "kinetic_energy": "K 70%, O 24%"}, {"frequency_cm-1": 80, "symmetry": "Ag", "relative_intensity": null, "raman_active": true, "kinetic_energy": "K 58%, O 30%"}, {"frequency_cm-1": 94, "symmetry": "B3g", "relative_intensity": null, "raman_active": true, "kinetic_energy": "K 51%, O 42%"}, {"frequency_cm-1": 95, "symmetry": "B2u (∥ b)", "relative_intensity": 0, "raman_active": false, "kinetic_energy": "K 50%, O 50%"}, {"frequency_cm-1": 96, "symmetry": "B2g", "relative_intensity": null, "raman_active": true, "kinetic_energy": "K 42%, O 41%, P 17%"}, {"frequency_cm-1": 99, "symmetry": "B1g", "relative_intensity": null, "raman_active": true, "kinetic_energy": "K 79%, O 21%"}, {"frequency_cm-1": 100, "symmetry": "Ag", "relative_intensity": null, "raman_active": true, "kinetic_energy": "K 74%, O 17%"}, {"frequency_cm-1": 104, "symmetry": "B1u (∥ c)", "relative_intensity": 0, "raman_active": false, "kinetic_energy": "K 76%, O 24%"}, {"frequency_cm-1": 105, "symmetry": "B3u (∥ a)", "relative_intensity": 2, "raman_active": false, "kinetic_energy": "O 62%, K 36%", "motion": "turns PO₄ groups"}, {"frequency_cm-1": 105, "symmetry": "B2g", "relative_intensity": null, "raman_active": true, "kinetic_energy": "K 91%"}, {"frequency_cm-1": 105, "symmetry": "Au", "relative_intensity": null, "raman_active": false, "kinetic_energy": "K 79%"}, {"frequency_cm-1": 112, "symmetry": "B3g", "relative_intensity": null, "raman_active": true, "kinetic_energy": "K 57%, O 30%"}, {"frequency_cm-1": 114, "symmetry": "Ag", "relative_intensity": null, "raman_active": true, "kinetic_energy": "K 62%, O 32%"}, {"frequency_cm-1": 115, "symmetry": "B1g", "relative_intensity": null, "raman_active": true, "kinetic_energy": "K 52%, O 43%"}, {"frequency_cm-1": 118, "symmetry": "B3g", "relative_intensity": null, "raman_active": true, "kinetic_energy": "K 57%, O 42%"}, {"frequency_cm-1": 119, "symmetry": "B2u (∥ b)", "relative_intensity": 0, "raman_active": false, "kinetic_energy": "K 83%, O 16%"}, {"frequency_cm-1": 125, "symmetry": "Ag", "relative_intensity": null, "raman_active": true, "kinetic_energy": "O 45%, K 38%, P 17%"}, {"frequency_cm-1": 126, "symmetry": "Au", "relative_intensity": null, "raman_active": false, "kinetic_energy": "K 59%, O 39%"}, {"frequency_cm-1": 127, "symmetry": "B2u (∥ b)", "relative_intensity": 0, "raman_active": false, "kinetic_energy": "K 67%, O 32%"}, {"frequency_cm-1": 130, "symmetry": "B2u (∥ b)", "relative_intensity": 9, "raman_active": false, "kinetic_energy": "K 76%, O 20%"}, {"frequency_cm-1": 134, "symmetry": "B1u (∥ c)", "relative_intensity": 6, "raman_active": false, "kinetic_energy": "K 65%, O 23%"}, {"frequency_cm-1": 136, "symmetry": "B2g", "relative_intensity": null, "raman_active": true, "kinetic_energy": "K 62%, O 29%"}, {"frequency_cm-1": 136, "symmetry": "B1u (∥ c)", "relative_intensity": 0, "raman_active": false, "kinetic_energy": "K 66%, O 25%"}, {"frequency_cm-1": 139, "symmetry": "B1u (∥ c)", "relative_intensity": 4, "raman_active": false, "kinetic_energy": "K 56%, O 42%"}, {"frequency_cm-1": 139, "symmetry": "Au", "relative_intensity": null, "raman_active": false, "kinetic_energy": "O 70%, K 29%", "motion": "turns PO₄ groups"}, {"frequency_cm-1": 139, "symmetry": "B1g", "relative_intensity": null, "raman_active": true, "kinetic_energy": "K 85%, O 15%"}, {"frequency_cm-1": 140, "symmetry": "Ag", "relative_intensity": null, "raman_active": true, "kinetic_energy": "K 97%"}, {"frequency_cm-1": 141, "symmetry": "B3u (∥ a)", "relative_intensity": 7, "raman_active": false, "kinetic_energy": "K 76%, O 19%"}, {"frequency_cm-1": 145, "symmetry": "B1g", "relative_intensity": null, "raman_active": true, "kinetic_energy": "K 100%"}, {"frequency_cm-1": 145, "symmetry": "B2g", "relative_intensity": null, "raman_active": true, "kinetic_energy": "K 81%, O 17%"}, {"frequency_cm-1": 148, "symmetry": "B3g", "relative_intensity": null, "raman_active": true, "kinetic_energy": "K 78%, O 21%"}, {"frequency_cm-1": 151, "symmetry": "B2g", "relative_intensity": null, "raman_active": true, "kinetic_energy": "K 56%, O 31%"}, {"frequency_cm-1": 152, "symmetry": "Au", "relative_intensity": null, "raman_active": false, "kinetic_energy": "K 82%, O 18%"}, {"frequency_cm-1": 154, "symmetry": "B2u (∥ b)", "relative_intensity": 3, "raman_active": false, "kinetic_energy": "O 84%", "motion": "turns PO₄ groups"}, {"frequency_cm-1": 157, "symmetry": "B3u (∥ a)", "relative_intensity": 4, "raman_active": false, "kinetic_energy": "K 52%, O 40%"}, {"frequency_cm-1": 161, "symmetry": "B1g", "relative_intensity": null, "raman_active": true, "kinetic_energy": "O 64%, K 36%", "motion": "turns PO₄ groups"}, {"frequency_cm-1": 168, "symmetry": "B3g", "relative_intensity": null, "raman_active": true, "kinetic_energy": "K 53%, O 41%"}, {"frequency_cm-1": 168, "symmetry": "B2g", "relative_intensity": null, "raman_active": true, "kinetic_energy": "O 55%, K 43%"}, {"frequency_cm-1": 169, "symmetry": "Ag", "relative_intensity": null, "raman_active": true, "kinetic_energy": "O 60%, K 39%", "motion": "turns PO₄ groups"}, {"frequency_cm-1": 175, "symmetry": "Au", "relative_intensity": null, "raman_active": false, "kinetic_energy": "O 53%, K 32%"}, {"frequency_cm-1": 177, "symmetry": "B3u (∥ a)", "relative_intensity": 8, "raman_active": false, "kinetic_energy": "K 46%, O 43%"}, {"frequency_cm-1": 178, "symmetry": "B1u (∥ c)", "relative_intensity": 10, "raman_active": false, "kinetic_energy": "K 53%, O 41%"}, {"frequency_cm-1": 180, "symmetry": "B2g", "relative_intensity": null, "raman_active": true, "kinetic_energy": "K 56%, O 33%"}, {"frequency_cm-1": 183, "symmetry": "B3u (∥ a)", "relative_intensity": 2, "raman_active": false, "kinetic_energy": "K 93%"}, {"frequency_cm-1": 184, "symmetry": "Ag", "relative_intensity": null, "raman_active": true, "kinetic_energy": "K 50%, O 37%"}, {"frequency_cm-1": 185, "symmetry": "B1g", "relative_intensity": null, "raman_active": true, "kinetic_energy": "O 66%, P 29%", "motion": "shifts PO₄ groups"}, {"frequency_cm-1": 186, "symmetry": "B2u (∥ b)", "relative_intensity": 19, "raman_active": false, "kinetic_energy": "K 54%, O 36%"}, {"frequency_cm-1": 192, "symmetry": "B3g", "relative_intensity": null, "raman_active": true, "kinetic_energy": "O 57%, K 37%"}, {"frequency_cm-1": 199, "symmetry": "B3u (∥ a)", "relative_intensity": 10, "raman_active": false, "kinetic_energy": "K 84%"}, {"frequency_cm-1": 202, "symmetry": "B1u (∥ c)", "relative_intensity": 12, "raman_active": false, "kinetic_energy": "K 77%, O 18%"}, {"frequency_cm-1": 203, "symmetry": "B1u (∥ c)", "relative_intensity": 0, "raman_active": false, "kinetic_energy": "K 52%, O 33%, P 15%"}, {"frequency_cm-1": 203, "symmetry": "Ag", "relative_intensity": null, "raman_active": true, "kinetic_energy": "K 81%"}, {"frequency_cm-1": 228, "symmetry": "B2g", "relative_intensity": null, "raman_active": true, "kinetic_energy": "K 68%, O 23%"}, {"frequency_cm-1": 399, "symmetry": "B2u (∥ b)", "relative_intensity": 0, "raman_active": false, "kinetic_energy": "O 100%", "motion": "bends PO₄ groups"}, {"frequency_cm-1": 402, "symmetry": "Ag", "relative_intensity": null, "raman_active": true, "kinetic_energy": "O 100%", "motion": "bends PO₄ groups"}, {"frequency_cm-1": 406, "symmetry": "B2g", "relative_intensity": null, "raman_active": true, "kinetic_energy": "O 99%", "motion": "bends PO₄ groups"}, {"frequency_cm-1": 407, "symmetry": "B1g", "relative_intensity": null, "raman_active": true, "kinetic_energy": "O 100%", "motion": "bends PO₄ groups"}, {"frequency_cm-1": 408, "symmetry": "B1u (∥ c)", "relative_intensity": 0, "raman_active": false, "kinetic_energy": "O 100%", "motion": "bends PO₄ groups"}, {"frequency_cm-1": 411, "symmetry": "B3g", "relative_intensity": null, "raman_active": true, "kinetic_energy": "O 99%", "motion": "bends PO₄ groups"}, {"frequency_cm-1": 413, "symmetry": "Au", "relative_intensity": null, "raman_active": false, "kinetic_energy": "O 99%", "motion": "bends PO₄ groups"}, {"frequency_cm-1": 421, "symmetry": "B3u (∥ a)", "relative_intensity": 0, "raman_active": false, "kinetic_energy": "O 99%", "motion": "bends PO₄ groups"}, {"frequency_cm-1": 552, "symmetry": "B3u (∥ a)", "relative_intensity": 9, "raman_active": false, "kinetic_energy": "O 74%, P 25%", "motion": "bends PO₄ groups"}, {"frequency_cm-1": 552, "symmetry": "B1u (∥ c)", "relative_intensity": 8, "raman_active": false, "kinetic_energy": "O 76%, P 24%", "motion": "bends PO₄ groups"}, {"frequency_cm-1": 552, "symmetry": "Ag", "relative_intensity": null, "raman_active": true, "kinetic_energy": "O 75%, P 24%", "motion": "bends PO₄ groups"}, {"frequency_cm-1": 553, "symmetry": "B2u (∥ b)", "relative_intensity": 13, "raman_active": false, "kinetic_energy": "O 76%, P 24%", "motion": "bends PO₄ groups"}, {"frequency_cm-1": 556, "symmetry": "Au", "relative_intensity": null, "raman_active": false, "kinetic_energy": "O 78%, P 22%", "motion": "bends PO₄ groups"}, {"frequency_cm-1": 557, "symmetry": "B2g", "relative_intensity": null, "raman_active": true, "kinetic_energy": "O 75%, P 24%", "motion": "bends PO₄ groups"}, {"frequency_cm-1": 558, "symmetry": "B3g", "relative_intensity": null, "raman_active": true, "kinetic_energy": "O 78%, P 22%", "motion": "bends PO₄ groups"}, {"frequency_cm-1": 558, "symmetry": "Ag", "relative_intensity": null, "raman_active": true, "kinetic_energy": "O 75%, P 25%", "motion": "bends PO₄ groups"}, {"frequency_cm-1": 561, "symmetry": "B3u (∥ a)", "relative_intensity": 2, "raman_active": false, "kinetic_energy": "O 74%, P 26%", "motion": "bends PO₄ groups"}, {"frequency_cm-1": 562, "symmetry": "B2g", "relative_intensity": null, "raman_active": true, "kinetic_energy": "O 79%, P 20%", "motion": "bends PO₄ groups"}, {"frequency_cm-1": 568, "symmetry": "B1g", "relative_intensity": null, "raman_active": true, "kinetic_energy": "O 81%, P 18%", "motion": "bends PO₄ groups"}, {"frequency_cm-1": 568, "symmetry": "B1u (∥ c)", "relative_intensity": 3, "raman_active": false, "kinetic_energy": "O 79%, P 21%", "motion": "bends PO₄ groups"}, {"frequency_cm-1": 916, "symmetry": "B3u (∥ a)", "relative_intensity": 0, "raman_active": false, "kinetic_energy": "O 100%", "motion": "stretches P–O symmetrically"}, {"frequency_cm-1": 917, "symmetry": "Ag", "relative_intensity": null, "raman_active": true, "kinetic_energy": "O 100%", "motion": "stretches P–O symmetrically"}, {"frequency_cm-1": 917, "symmetry": "B2g", "relative_intensity": null, "raman_active": true, "kinetic_energy": "O 100%", "motion": "stretches P–O symmetrically"}, {"frequency_cm-1": 918, "symmetry": "B1u (∥ c)", "relative_intensity": 0, "raman_active": false, "kinetic_energy": "O 100%", "motion": "stretches P–O symmetrically"}, {"frequency_cm-1": 987, "symmetry": "B3u (∥ a)", "relative_intensity": 86, "raman_active": false, "kinetic_energy": "O 56%, P 44%", "motion": "stretches P–O antisymmetrically"}, {"frequency_cm-1": 991, "symmetry": "Ag", "relative_intensity": null, "raman_active": true, "kinetic_energy": "O 56%, P 44%", "motion": "stretches P–O antisymmetrically"}, {"frequency_cm-1": 1000, "symmetry": "B1u (∥ c)", "relative_intensity": 96, "raman_active": false, "kinetic_energy": "O 55%, P 45%", "motion": "stretches P–O antisymmetrically"}, {"frequency_cm-1": 1004, "symmetry": "B2g", "relative_intensity": null, "raman_active": true, "kinetic_energy": "O 55%, P 45%", "motion": "stretches P–O antisymmetrically"}, {"frequency_cm-1": 1007, "symmetry": "Ag", "relative_intensity": null, "raman_active": true, "kinetic_energy": "O 55%, P 45%", "motion": "stretches P–O antisymmetrically"}, {"frequency_cm-1": 1009, "symmetry": "B2u (∥ b)", "relative_intensity": 100, "raman_active": false, "kinetic_energy": "O 55%, P 45%", "motion": "stretches P–O antisymmetrically"}, {"frequency_cm-1": 1017, "symmetry": "Au", "relative_intensity": null, "raman_active": false, "kinetic_energy": "O 55%, P 45%", "motion": "stretches P–O antisymmetrically"}, {"frequency_cm-1": 1019, "symmetry": "B3u (∥ a)", "relative_intensity": 15, "raman_active": false, "kinetic_energy": "O 56%, P 44%", "motion": "stretches P–O antisymmetrically"}, {"frequency_cm-1": 1028, "symmetry": "B3g", "relative_intensity": null, "raman_active": true, "kinetic_energy": "O 55%, P 45%", "motion": "stretches P–O antisymmetrically"}, {"frequency_cm-1": 1031, "symmetry": "B1u (∥ c)", "relative_intensity": 3, "raman_active": false, "kinetic_energy": "O 56%, P 44%", "motion": "stretches P–O antisymmetrically"}, {"frequency_cm-1": 1047, "symmetry": "B1g", "relative_intensity": null, "raman_active": true, "kinetic_energy": "O 55%, P 45%", "motion": "stretches P–O antisymmetrically"}, {"frequency_cm-1": 1050, "symmetry": "B2g", "relative_intensity": null, "raman_active": true, "kinetic_energy": "O 56%, P 44%", "motion": "stretches P–O antisymmetrically"}]}, "structure": {"cell": {"a": 11.17, "b": 8.066, "c": 5.95}, "sites": [["K", "4c", 0.0686, 0.25, 0.1349], ["K", "8d", 0.1438, 0.0079, 0.6955], ["P", "4c", 0.385, 0.25, 0.7837], ["O", "4c", 0.2675, 0.25, 0.9227], ["O", "4c", 0.4922, 0.25, 0.9506], ["O", "8d", 0.1096, 0.5922, 0.1359]], "relaxed_in": "r²SCAN", "starting_structure": "a calculated one from the Materials Project"}, "ground_state": {"method": "r²SCAN", "program": "dft", "energy_above_hull_meV_per_atom": 0, "magnetic_order": "none"}, "notes_on_the_results": {"notes": ["The second strongest line, at 1000 cm⁻¹, is 96% as strong as the strongest, so a small error could make them change places.", "The Born charges, as means over directions and each element's atoms, are 1.16 for K, 2.99 for P and −1.62 for O. A line's dipole needn't follow from the mean Born charges, since their principal values run from −2.40 to −1.18 for O."]}, "run_times": {"this_property": ["r²SCAN DFPT Γ-point phonons, permittivity and Born charges with their ground state (32 atoms, 16 k-points, further k-points of its own for the field's response): 51 s on 16 vCPUs (AMD EPYC)."]}}